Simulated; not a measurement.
{"series": "Binding of Cl⁻, to give Cd(II) with n × chloride, at a net charge of +2 − n", "what_changes": "the number of ligands, n", "about": "These values are gathered from the members' own records, and the series may have further members that aren't given here. A pair of members is compared in the methods that have both. The methods disagree on it if two put it in opposite orders, each by more than any stated margin, and it's otherwise too close to tell if one is within that margin. Signs are counted likewise. A percentage is null where the mean size is within the margin. Agreement between methods doesn't show that they're right.", "quantities": [{"quantity": "log₁₀ K of binding, with 12 outer waters", "methods_and_checks": ["Single points in def2-TZVPD and SMD water, with any CCSD(T) in a local approximation (DLPNO) and near its basis limit, on B3LYP-D4's structures and vibrations of the lowest forms that a learned potential proposed, at 25 °C. Any CCSD(T) has ωB97M-V's outer waters. All methods share their arrangements, which scatter by about 6 kJ/mol a solute, so small differences between members may be chance. Against 553 binding constants that were measured, or follow from measured constants, ωB97M-V's values with 12 outer waters were 2.5 powers of ten off on average (50% of their mean size), with a mean error of +1.8. The other methods' average misses were: PBE0-D3(BJ) 3.3, r²SCAN-D4 2.9, CCSD(T) 2.5 (on 131). Between like-charged cases that differ only in the ion or the ligand, the 2741 changes were off by 67% of their measured mean size, and 92% of the 1754 of a power of ten or more had the right sign. Within one oxidation state, the 2708 changes were off by 67% of their measured mean size, and 92% of the 1736 of a power of ten or more had the right sign. The check of ωB97M-V, whose marks were 2 powers of ten, 50% and 85%, was missed."], "members": [{"member": "n = 1", "note": "[Cd(H₂O)₇]²⁺ + Cl⁻ ⇌ [CdCl(H₂O)₅]⁺ + 2 H₂O.", "ωB97M-V": 3.5, "PBE0-D3(BJ)": 5.1, "r²SCAN-D4": 3.5, "CCSD(T)": 5.6}, {"member": "n = 2", "note": "[CdCl(H₂O)₅]⁺ + Cl⁻ ⇌ [CdCl₂(H₂O)₄] + H₂O.", "ωB97M-V": -2.3, "PBE0-D3(BJ)": -2.1, "r²SCAN-D4": -2.6, "CCSD(T)": -1.4}, {"member": "n = 3", "note": "[CdCl₂(H₂O)₄] + Cl⁻ ⇌ [CdCl₃(H₂O)₃]⁻ + H₂O.", "ωB97M-V": 1.3, "PBE0-D3(BJ)": 1.4, "r²SCAN-D4": 1.3, "CCSD(T)": 1.6}, {"member": "n = 4", "note": "[CdCl₃(H₂O)₃]⁻ + Cl⁻ ⇌ [CdCl₄]²⁻ + 3 H₂O.", "ωB97M-V": -1.9, "PBE0-D3(BJ)": 0.9, "r²SCAN-D4": -3.3, "CCSD(T)": 0.6}], "agreement": {"margin": 0.5, "all methods": {"on_each_member's_sign": {"agree": 3, "disagree": 1}, "on_each_pair's_order": {"agree": 4, "disagree": 1, "too_close_to_tell": 1}}, "PBE0-D3(BJ) against ωB97M-V": {"on_each_member's_sign": {"agree": 3, "disagree": 1}, "on_each_pair's_order": {"agree": 4, "disagree": 0, "too_close_to_tell": 2}, "mean_difference": 1.17, "mean_absolute_difference_as_percent_of_the_mean_size": 52.2, "mean_absolute_difference_in_changes_between_members_as_percent_of_their_mean_size": 46.1}, "r²SCAN-D4 against ωB97M-V": {"on_each_member's_sign": {"agree": 4, "disagree": 0}, "on_each_pair's_order": {"agree": 5, "disagree": 0, "too_close_to_tell": 1}, "mean_difference": -0.425, "mean_absolute_difference_as_percent_of_the_mean_size": 18.9, "mean_absolute_difference_in_changes_between_members_as_percent_of_their_mean_size": 21.8}, "CCSD(T) against ωB97M-V": {"on_each_member's_sign": {"agree": 3, "disagree": 1}, "on_each_pair's_order": {"agree": 5, "disagree": 0, "too_close_to_tell": 1}, "mean_difference": 1.45, "mean_absolute_difference_as_percent_of_the_mean_size": 64.4, "mean_absolute_difference_in_changes_between_members_as_percent_of_their_mean_size": 37.9}}}, {"quantity": "log₁₀ K of binding, with no outer waters", "methods_and_checks": ["Single points in def2-TZVPD and SMD water, with any CCSD(T) in a local approximation (DLPNO) and near its basis limit, on B3LYP-D4's structures and vibrations of the lowest forms that a learned potential proposed, at 25 °C. Each species' form was chosen by ωB97M-V, allowing for outer waters, and so needn't be its lowest without them, or in another method. Against 553 binding constants that were measured, or follow from measured constants, ωB97M-V's values with no outer waters were 9.3 powers of ten off on average (185% of their mean size), with a mean error of +9.3. The other methods' average misses were: PBE0-D3(BJ) 10.0, r²SCAN-D4 10.1, LC-ωPBE-D3(BJ) 10.4, CCSD(T) 9.1 (on 188). Between like-charged cases that differ only in the ion or the ligand, the 2741 changes were off by 121% of their measured mean size, and 93% of the 1754 of a power of ten or more had the right sign. Within one oxidation state, the 2708 changes were off by 120% of their measured mean size, and 93% of the 1736 of a power of ten or more had the right sign. The check of ωB97M-V, whose marks were 2 powers of ten, 50% and 85%, was missed."], "members": [{"member": "n = 1", "note": "[Cd(H₂O)₇]²⁺ + Cl⁻ ⇌ [CdCl(H₂O)₅]⁺ + 2 H₂O.", "ωB97M-V": 10.9, "PBE0-D3(BJ)": 12.4, "r²SCAN-D4": 11.1, "LC-ωPBE-D3(BJ)": 12.4, "CCSD(T)": 13.0}, {"member": "n = 2", "note": "[CdCl(H₂O)₅]⁺ + Cl⁻ ⇌ [CdCl₂(H₂O)₄] + H₂O.", "ωB97M-V": 8.1, "PBE0-D3(BJ)": 8.6, "r²SCAN-D4": 8.6, "LC-ωPBE-D3(BJ)": 8.4, "CCSD(T)": 9.0}, {"member": "n = 3", "note": "[CdCl₂(H₂O)₄] + Cl⁻ ⇌ [CdCl₃(H₂O)₃]⁻ + H₂O.", "ωB97M-V": 6.1, "PBE0-D3(BJ)": 6.5, "r²SCAN-D4": 6.5, "LC-ωPBE-D3(BJ)": 6.2, "CCSD(T)": 6.5}, {"member": "n = 4", "note": "[CdCl₃(H₂O)₃]⁻ + Cl⁻ ⇌ [CdCl₄]²⁻ + 3 H₂O.", "ωB97M-V": 9.9, "PBE0-D3(BJ)": 11.6, "r²SCAN-D4": 9.5, "LC-ωPBE-D3(BJ)": 12.0, "CCSD(T)": 12.4}], "agreement": {"margin": 0.5, "all methods": {"on_each_member's_sign": {"agree": 4, "disagree": 0}, "on_each_pair's_order": {"agree": 5, "disagree": 0, "too_close_to_tell": 1}}, "PBE0-D3(BJ) against ωB97M-V": {"on_each_member's_sign": {"agree": 4, "disagree": 0}, "on_each_pair's_order": {"agree": 6, "disagree": 0}, "mean_difference": 1.02, "mean_absolute_difference_as_percent_of_the_mean_size": 11.7, "mean_absolute_difference_in_changes_between_members_as_percent_of_their_mean_size": 30.2}, "r²SCAN-D4 against ωB97M-V": {"on_each_member's_sign": {"agree": 4, "disagree": 0}, "on_each_pair's_order": {"agree": 6, "disagree": 0}, "mean_difference": 0.175, "mean_absolute_difference_as_percent_of_the_mean_size": 4.3, "mean_absolute_difference_in_changes_between_members_as_percent_of_their_mean_size": 17.9}, "LC-ωPBE-D3(BJ) against ωB97M-V": {"on_each_member's_sign": {"agree": 4, "disagree": 0}, "on_each_pair's_order": {"agree": 5, "disagree": 0, "too_close_to_tell": 1}, "mean_difference": 1.0, "mean_absolute_difference_as_percent_of_the_mean_size": 11.4, "mean_absolute_difference_in_changes_between_members_as_percent_of_their_mean_size": 44.4}, "CCSD(T) against ωB97M-V": {"on_each_member's_sign": {"agree": 4, "disagree": 0}, "on_each_pair's_order": {"agree": 6, "disagree": 0}, "mean_difference": 1.48, "mean_absolute_difference_as_percent_of_the_mean_size": 16.9, "mean_absolute_difference_in_changes_between_members_as_percent_of_their_mean_size": 46.3}}}, {"quantity": "the product's shortest bond from the centre to that ligand, in Å", "methods_and_checks": ["B3LYP-D4 in C-PCM water, with no outer waters. Each species' form was chosen by ωB97M-V, allowing for outer waters, and so needn't be its lowest without them, or in another method."], "members": [{"member": "n = 1", "note": "In [CdCl(H₂O)₅]⁺.", "B3LYP-D4": 2.485}, {"member": "n = 2", "note": "In [CdCl₂(H₂O)₄].", "B3LYP-D4": 2.508}, {"member": "n = 3", "note": "In [CdCl₃(H₂O)₃]⁻.", "B3LYP-D4": 2.555}, {"member": "n = 4", "note": "In [CdCl₄]²⁻.", "B3LYP-D4": 2.521}]}]}